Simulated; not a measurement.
{"formula": "ErBi2O4Cl", "space_group": "P4/mmm", "property": "effective masses", "method": {"name": "r²SCAN without spin–orbit coupling or phonons, as the bare bands' conductivity masses, averaged over each edge's carriers at 300 K", "program": "Our DFT code and BoltzTraP2 26.3.1", "known_error": "Without spin–orbit coupling, masses in compounds of Tl, Pb, Bi, Po or At can be far off, and in our tests on two lead chalcogenides were about four times the measured ones or more."}, "notes": ["A carrier's mass is the harmonic mean over directions.", "The distance to the next band is the least at one k-point, among the states within 0.1 eV of the edge.", "Spin–orbit coupling on its heavy atoms can change the masses markedly.", "Real 4f levels, which are left out, can lie within the gap, and then take the place of a band edge.", "The remaining notes are on the crystal's structure and ground state.", "Er is calculated as trivalent, with its 4f electrons held in the core, so their moment and levels are left out. Its PAW file is pslibrary's, regenerated with an added f projector that was set by agreement with VASP.", "The gap in r²SCAN is typically 20 to 30% too narrow, by our tests.", "With spin–orbit coupling a gap in r²SCAN is usually too narrow, so it needn't be nearer the real one than the gap without.", "The ground state's values with spin–orbit coupling are our DFT code's without it, plus the changes that VASP finds in r²SCAN, since our DFT code can't add it with our PAW files that hold 4f electrons in the core."], "caution": "The crystal's structure or ground state is in some doubt; see the notes after the results.", "structure": {"cell": {"a": 3.84, "c": 8.956}, "sites": [["Er", "1a", 0, 0, 0], ["Bi", "2h", 0.5, 0.5, 0.2761], ["O", "4i", 0, 0.5, 0.1513], ["Cl", "1b", 0, 0, 0.5]], "relaxed_in": "r²SCAN", "starting_structure": "a measured one from the Crystallography Open Database"}, "values": {"electron_mass_mₑ": 0.29, "electron_masses_by_direction_mₑ": {"in the ab plane": 0.25, "along c": 0.44}, "electron_density_of_states_mass_mₑ": 0.29, "effective_density_of_conduction_states_at_300_K_per_cm3": 4e+18, "conduction_bottom_at": "Γ", "distance_to_the_next_conduction_band_eV": 2.29, "hole_mass_mₑ": 1.0, "hole_masses_by_direction_mₑ": {"in the ab plane": 0.96, "along c": 1.3}, "hole_density_of_states_mass_mₑ": 2.0, "effective_density_of_valence_states_at_300_K_per_cm3": 6.9e+19, "valence_top_at": "R", "distance_to_the_next_valence_band_eV": 0.66}, "ground_state": {"method": "r²SCAN", "program": "our DFT code", "energy_above_hull_meV_per_atom": 0, "magnetic_order_without_4f_moments": "none"}, "notes_on_the_results": {"notes": ["The remaining notes are on the crystal's structure and ground state.", "The ground state's band edges weren't searched for again with spin–orbit coupling, so its gap with that may be too wide."]}, "run_times": {"this_property": ["Our DFT code, r²SCAN single point with band energies, 2 runs (8 atoms, 72 k-points): 5 s (bands at 50 k-points) and 5 s (bands at 54 k-points) on 4 vCPUs (AMD EPYC).", "Our DFT code, r²SCAN single point with band energies, 4 runs (8 atoms, 72 k-points): from 7 s (bands at 236 k-points) to 9 s (bands at 249 k-points) on 16 vCPUs (AMD EPYC), summing to 31 s.", "BoltzTraP2, band interpolation and Boltzmann transport (8 atoms, 3 bands, 549 irreducible k-points): 26 s on 4 vCPUs (Intel Xeon).", "Together these used 11 vCPU-minutes."]}}